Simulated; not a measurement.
{"material": "amorphous Si₄₁N₃₀B₂₉ at 2.800 g/cm³", "nominal_atomic_percent": {"B": 29.0, "N": 30.0, "Si": 41.0}, "how_its_cells_were_made": "Learned potentials (NEPs) cooled 6 melts of about 100 atoms (starting temperature 3200 to 3600 K) at 6.9 to 31 K/ps, at the stated density. Of several coolings of each, the amorphous one of lowest energy was annealed by the learned potential PET-MAD. The amorphous ones were 6 from NEP89. VASP, in r²SCAN+rVV10 without spin, then relaxed each glass's atoms at 0 K. Springs hindered gas molecules from forming while it was hot. The density is an input. So fast a quench leaves far more dangling bonds than a real film has, and the composition may really crystallise or unmix.", "cells": 6, "density": {"method": "It's an input.", "g_per_cm3": 2.8}, "pressure": {"method": "The static pressure at that density, in r²SCAN+rVV10 by our DFT code.", "known_error": "It was within 1.5 GPa of VASP's in 19 films. It depends on the quench, and isn't a prediction of a deposited film's stress.", "gpa": 4.9}, "thermal_conductivity": {"method": "Calculated by the harmonic theory of Allen and Feldman, in r²SCAN+rVV10 without spin, by our plane-wave PAW DFT code. That relaxed each cell's atoms again at its volume, to 0.003 eV/Å, and found its force constants by perturbation theory, at 500 eV and the k-point (¼, ¼, ¼). They were interpolated to 4×4×4 wavevectors. The long-ranged forces of the Born charges are left out in every cell, and the levels there are smeared by 0.05 eV. A mode's diffusivity sums its couplings to the others by the heat flux, and we gave that sum's delta function a Gaussian's standard deviation of 1.6 to 1.7 meV, which is four spacings of the lower half of the modes. The modes have Bose–Einstein statistics, and the structure is frozen at every temperature. Anharmonicity, the long free paths of sound waves, any electrons' heat and a film's interfaces are left out.", "known_error": "It failed its check, and can read far too low. For 17 films of silicon nitride, silicon and carbon at room temperature, it gave a median 0.7 of the measured value, and 0.4 to 1.0 for eight in ten. It told them apart no better than one constant does. Hydrogenated silicon came out at a third of the measured value, and a bulk diamond-like carbon at under a tenth. Three carbon films read 0.8 to 1.5 at room temperature, and 0.4 to 0.9 at 100 K.", "numerical_tests": "In tests on ten networks' cells, more k-points moved the value at 300 K by 1% or less, and the Born charges' forces by up to 3%. Twice the atoms raised silicon's by 11%. VASP's force constants, with our own sum, agreed within about 1% in one cell.", "cautions": ["Some of these results are doubtful; see the notes after them."], "at_300_k_w_per_m_k": 1.01, "its_standard_error_over_the_cells": 0.01, "by_cell_at_300_k_w_per_m_k": {"1": 1.02, "2": 1.03, "3": 1.02, "4": 0.998, "5": 0.969, "6": 1.01}, "thermal_diffusivity_at_300_k_mm2_per_s": 0.462, "by_temperature_w_per_m_k": {"100 K": 0.442, "150 K": 0.668, "200 K": 0.825, "250 K": 0.933, "300 K": 1.01, "400 K": 1.1, "500 K": 1.16, "600 K": 1.19}, "notes_on_the_results": {"cautions": ["In cells 1, 2, 3, 4 and 6, halving or doubling the Gaussian changes the value at 100 K by 12 to 20%.", "Cell 1: Its response to a field was very uneven, or off by over 10% by the program's estimate, so it was run again without the field."]}}, "minimum_thermal_conductivity": {"method": "Cahill and Pohl's formula, for comparison, with the speeds of sound from Voigt's averages of VASP's r²SCAN+rVV10 elastic constants. For those a learned potential proposed how the ions follow a strain.", "known_error": "For 17 films, the value at 300 K was a median 0.75 of the measured one, and 0.55 to 1.5 for eight in ten. It told them apart no better than one constant does.", "longitudinal_and_transverse_speeds_km_per_s": [9.6, 5.41], "at_300_k_w_per_m_k": 1.5, "at_high_temperature_w_per_m_k": 2.3}, "thermodynamics": {"method": "Our harmonic sums over the same r²SCAN+rVV10 modes of our DFT code, at constant volume.", "known_error": "They weren't checked against measurements. They leave out anharmonicity, expansion, the glass transition and the configurational entropy.", "heat_capacity_j_per_g_k": {"100 K": 0.219, "150 K": 0.391, "200 K": 0.544, "250 K": 0.674, "300 K": 0.78, "400 K": 0.937, "500 K": 1.04, "600 K": 1.11}, "vibrational_entropy_at_300_k_j_per_k_and_mole_of_atoms": 11.9, "zero_point_energy_mev_per_atom": 104.0}, "vibrations": {"method": "Our sums over the same harmonic r²SCAN+rVV10 modes and Allen–Feldman diffusivities of our DFT code, with the cells pooled. A participation ratio is 1 where all atoms share a mode's energy equally.", "known_error": "They weren't checked against measurements. In four cells of various glasses, VASP's wavenumbers agreed within about 5 cm⁻¹ (root mean square). So small a cell describes the lowest band poorly, and overstates a localised mode's participation ratio.", "columns": ["per cent of the modes", "their mean diffusivity in mm²/s", "per cent of the conductivity at 300 K", "their mean participation ratio at Γ"], "by_wavenumber_per_cm": {"0 to 100": [1.5, 1.864, 10.2, 0.15], "100 to 200": [10.4, 0.7, 25.5, 0.32], "200 to 300": [12.6, 0.612, 25.2, 0.41], "300 to 400": [13.1, 0.474, 18.3, 0.42], "400 to 500": [12.3, 0.343, 10.7, 0.4], "500 to 600": [10.6, 0.241, 5.5, 0.34], "600 to 700": [8.6, 0.159, 2.4, 0.24], "700 to 800": [7.1, 0.12, 1.2, 0.2], "800 to 900": [6.3, 0.072, 0.5, 0.14], "900 to 1000": [5.7, 0.065, 0.3, 0.12], "1000 to 1100": [4.2, 0.05, 0.1, 0.1], "1100 to 1200": [3.1, 0.041, 0.1, 0.09], "1200 to 1300": [2.7, 0.045, 0.0, 0.09], "1300 to 1400": [1.6, 0.022, 0.0, 0.05], "1400 to 1500": [0.3, 0.006, 0.0, 0.04]}}, "run_times": ["r²SCAN+rVV10 relaxation, perturbation theory with a field and Allen–Feldman sums in our DFT code (98 atoms): 602 s on 16 vCPUs (AMD EPYC).", "r²SCAN+rVV10 relaxation, perturbation theory and Allen–Feldman sums in our DFT code, 6 runs (98 to 102 atoms): 361 to 464 s each on 16 vCPUs (AMD EPYC)."]}